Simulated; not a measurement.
{"formula": "YCoCuSi2", "space_group": "I-4m2", "property": "magnetic ground state among collinear orders", "method": {"name": "r²SCAN", "program": "dft", "known_error": "On metals of V to Ni other than oxides and halides in our tests, it told rightly whether a magnet has a net moment or is an antiferromagnet in 82 of 96, made strong magnets' net moments 14% too large on average, and gave moments to 13 of 22 that have no magnetic order. Its competing phases and elements may have used any of our builds. Put on one zero, their energies agreed within 0.13 meV per atom in nine of ten, but about one magnetic run in fifty ended in another state."}, "notes": ["The moments are spins alone, and a site's is that within a sphere whose radius is about 0.4 of its atom's shortest bond.", "Moments that are too large can reverse the polarisation's sign, as they do in iron.", "r²SCAN puts the magnetic metals Cr, Fe and Co too low in energy beside many of their compounds, so one that has been made can seem unstable, most of all where that element is among its competing phases.", "In our tests r²SCAN made most magnetic metals' net moments too large, a few by over half. A weak moment can be several times too large, and even a large one may not be real."], "caution": "Some of these results are doubtful; see the notes after them.", "values": {"magnetic_order": "ferromagnetic", "kind_of_order_is_decided_in_this_method": true, "net_moment_μB_per_formula_unit": 1.46, "magnetisation_T": 0.22, "site_moments_μB": {"Co": 1.34, "Cu": 0.08}, "spin_polarisation_at_fermi_level_percent": -9, "list_of_orders": [{"order": "parallel spins", "energy_meV_per_magnetic_atom": 0}, {"order": "spins opposed in none of the Co–Co pairs at 3.93 Å and all at 5.67 Å", "energy_meV_per_magnetic_atom": 14.6}, {"order": "spins opposed in all of the Co–Co pairs at 3.93 Å and half at 5.67 Å", "energy_meV_per_magnetic_atom": 17.6}, {"order": "spins opposed in 1/4 of the Co–Co pairs at 3.93 Å and 1/4 at 5.67 Å", "energy_meV_per_magnetic_atom": 26}]}, "structure": {"cell": {"a": 3.926, "c": 9.879}, "sites": [["Y", "2a", 0, 0, 0], ["Co", "2c", 0, 0.5, 0.25], ["Cu", "2d", 0, 0.5, 0.75], ["Si", "4e", 0, 0, 0.3787]], "relaxed_in": "r²SCAN", "starting_structure": "a calculated one from the Alexandria database"}, "ground_state": {"method": "r²SCAN", "program": "dft", "energy_above_hull_meV_per_atom": 44}, "notes_on_the_results": {"notes": ["By their coarse meshes of k-points, the list's energies can be several meV off.", "The polarisation is averaged over about 0.1 eV, and is negative since it favours the minority spin.", "This is the lowest state found from six collinear starts. The list's distances and energies, per Co, are from rougher runs with fewer k-points, on the structure relaxed from parallel spins. With the two compared states relaxed and with the full k-points, the best other state lies 13.3 meV per Co higher. The list leaves out further states, from +54 up."]}}